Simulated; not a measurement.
{"formula": "LiTi3O6", "space_group": "Cm", "property": "band gap", "method": {"name": "HSE06, without phonons or spin–orbit coupling", "program": "dft", "known_error": "In our tests on seven magnetic oxides of Ti or V, HSE06's gap was 0.9 to 2.2 eV wider than the measured one."}, "notes": ["Whether the gap is direct is judged in the zone of the magnetic cell, which is twice as large as the crystal's primitive cell and folds its bands.", "HSE06 can hold up moments and open a false gap in a compound that is really a metal, as many with one d electron or a mixed valence are.", "The remaining notes are on the crystal's structure and ground state.", "r²SCAN+U can choose the wrong magnetic order, or give one to a crystal that really has none.", "A U can give moments to a compound with one d electron that really has none, as it does the metal SrVO₃, and VO₂, whose ions really pair."], "structure": {"cell": {"a": 14.158, "b": 2.976, "c": 4.959, "beta": 92.81}, "sites": [["Li", "2a", 0, 0, 0], ["Ti", "2a", 0.1338, 0, 0.4153], ["Ti", "2a", 0.4355, 0, 0.469], ["Ti", "2a", 0.7815, 0, 0.9394], ["O", "2a", 0.011, 0, 0.6306], ["O", "2a", 0.2154, 0, 0.1379], ["O", "2a", 0.3552, 0, 0.748], ["O", "2a", 0.5552, 0, 0.2321], ["O", "2a", 0.6858, 0, 0.6237], ["O", "2a", 0.8866, 0, 0.2379]], "relaxed_in": "r²SCAN+U (U = 1.4 eV on Ti)", "starting_structure": "a calculated one from the Materials Project"}, "values": {"band_gap_eV": 1.28, "gap_type": "indirect", "least_direct_gap_eV": 1.52, "sizes_of_the_largest_moments_within_atomic_spheres_μB": {"Ti": 0.65}}, "ground_state": {"method": "r²SCAN+U", "program": "dft", "energy_above_hull_meV_per_atom": 5, "band_gap_eV": 0.56, "magnetic_order": "antiferromagnetic"}, "notes_on_the_results": {"notes": ["The remaining notes are on the crystal's structure and ground state.", "Against the structure on which the magnetic orders were first compared, the lowest one's relaxation shifts atoms by up to 0.06 Å."]}, "run_times": {"this_property": ["HSE06 single point with band energies (20 atoms, 48 k-points, bands at 5 k-points, spin-polarised): 3.4 min on 16 vCPUs (Intel Xeon)."]}}